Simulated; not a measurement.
{"material": "amorphous Si₅₅La₃₀Ti₁₀B₅ oxide", "nominal_atomic_percent": {"B": 1.77, "La": 10.62, "O": 64.6, "Si": 19.47, "Ti": 3.54}, "how_its_cells_were_made": "The learned potential PET-MAD-S 1.6 cooled 6 melts of about 99 atoms (starting temperature 4000 to 4400 K) at 110 to 120 K/ps, with its pressure corrected to DFT's, to 45% of their starting temperature, and then to 300 K in a few ps. VASP, in r²SCAN+rVV10 without spin, then relaxed each glass's atoms and volume at 0 K. Springs kept the hot anions from pairing. So fast a quench leaves more disorder than a real glass has, and the composition may really crystallise or unmix.", "cell": "Number 5 of 6. One cell's values scatter about the glass's.", "atoms_in_the_cell": {"B": 2, "La": 10, "O": 64, "Si": 19, "Ti": 4}, "structure": {"method": "A learned potential's quench, last relaxed in r²SCAN+rVV10 by our DFT code.", "cubic_cell_side_angstrom": 11.191, "positions_angstrom": {"B": [[0.03, 2.82, 6.18], [0.93, 7.43, 3.98]], "La": [[4.55, 9.89, 0.88], [7.31, 7.99, 10.12], [4.15, 7.71, 4.5], [10.93, 9.9, 0.15], [3.65, 0.81, 6.2], [8.45, 4.33, 10.15], [6.81, 1.54, 11.06], [2.95, 8.28, 9.26], [0.75, 3.91, 3.43], [0.11, 10.74, 6.46]], "O": [[2.28, 5.1, 1.35], [5.35, 0.02, 10.3], [0.02, 6.41, 6.97], [2.51, 2.38, 1.89], [1.85, 8.23, 3.11], [0.32, 1.31, 0.96], [1.71, 10.18, 9.94], [4.75, 5.32, 0.4], [2.39, 1.44, 10.5], [5.84, 2.88, 5.55], [4.43, 3.81, 2.56], [5.0, 1.29, 1.62], [10.32, 3.16, 10.69], [3.89, 6.44, 2.63], [7.98, 9.22, 5.83], [3.82, 9.93, 7.79], [8.33, 2.19, 8.96], [10.58, 2.74, 7.48], [5.63, 8.07, 6.2], [2.7, 6.59, 7.4], [6.84, 7.41, 3.48], [7.66, 5.03, 2.91], [0.31, 7.27, 0.47], [8.33, 2.63, 6.28], [9.38, 0.39, 7.2], [10.88, 5.75, 9.51], [3.77, 1.67, 4.05], [7.79, 7.23, 7.55], [5.93, 3.45, 10.09], [6.5, 5.93, 9.77], [9.93, 8.37, 9.95], [2.81, 8.08, 0.59], [5.41, 0.79, 7.58], [10.97, 8.26, 4.42], [5.67, 5.44, 4.73], [0.68, 6.27, 3.19], [2.38, 11.01, 1.47], [7.67, 2.54, 3.68], [0.2, 4.13, 5.82], [8.17, 5.91, 5.33], [6.77, 8.78, 1.16], [1.79, 7.14, 5.15], [9.1, 8.62, 2.49], [9.52, 10.5, 4.35], [9.92, 3.62, 2.82], [8.94, 6.39, 11.17], [3.95, 9.66, 3.23], [1.68, 4.31, 8.08], [7.1, 9.97, 3.45], [0.42, 1.79, 5.44], [4.01, 5.19, 9.11], [5.0, 8.69, 10.0], [9.2, 0.57, 0.13], [1.84, 0.76, 7.84], [3.95, 4.4, 6.55], [7.88, 3.21, 1.11], [1.22, 8.73, 7.33], [6.88, 9.49, 8.17], [6.52, 4.92, 7.12], [11.15, 0.77, 9.69], [9.07, 4.95, 7.75], [0.15, 10.04, 2.52], [7.13, 0.54, 5.25], [1.95, 10.58, 4.87]], "Si": [[10.39, 1.61, 10.93], [7.27, 2.16, 5.19], [1.33, 7.29, 6.69], [7.13, 5.93, 4.09], [7.94, 5.72, 6.94], [4.07, 2.2, 2.57], [7.92, 10.43, 4.78], [10.24, 9.32, 3.44], [8.33, 3.57, 2.6], [3.08, 5.03, 7.81], [9.07, 1.91, 7.58], [1.94, 1.28, 0.88], [1.57, 0.53, 9.39], [5.49, 4.39, 6.0], [10.35, 6.89, 10.55], [3.9, 5.1, 1.73], [7.46, 8.64, 2.59], [5.29, 4.92, 10.12], [6.99, 8.51, 6.89]], "Ti": [[2.17, 10.11, 3.19], [1.84, 6.94, 1.57], [5.31, 10.52, 8.58], [11.05, 4.84, 7.81]]}}, "density": {"method": "The volume that VASP's r²SCAN+rVV10 gave after the learned potential's quench.", "known_error": "It was 4% from the measured density (root mean square) in 45 oxide glasses and dense films.", "g_per_cm3": 3.74}, "thermal_conductivity": {"method": "Calculated by the harmonic theory of Allen and Feldman, in r²SCAN+rVV10 without spin, by our plane-wave PAW DFT code. That relaxed the cell's atoms again at its volume, to 0.003 eV/Å, and found its force constants by perturbation theory, at 500 eV and Γ. They were interpolated to 4×4×4 wavevectors, with the long-ranged forces of the Born charges. A mode's diffusivity sums its couplings to the others by the heat flux, and we gave that sum's delta function a Gaussian's standard deviation of 1.3 meV, which is four spacings of the lower half of the modes. The modes have Bose–Einstein statistics, and the structure is frozen at every temperature. Anharmonicity, the long free paths of sound waves, any electrons' heat and a film's interfaces are left out.", "known_error": "It usually reads low, and it failed its check on films. For about 55 bulk oxide glasses at room temperature, it gave a median 0.8 of the measured value, and 0.65 to 1.1 for eight in ten. About a quarter of those were measured as diffusivities, which we multiplied by our own heat capacities. For 19 oxide and nitride films the median was 0.8 too, but that range was 0.5 to 1.6, and it predicted the changes between one laboratory's films no better than assuming none. In–Zn and In–Ga–Zn oxides read 0.45 to 0.75, and no oxide of Hf or Zr could be checked. Other temperatures are nearly unchecked, and the cold values can be much lower still, as Si₃N₄'s was at 100 K.", "at_300_k_w_per_m_k": 0.648, "along_x_y_and_z_at_300_k_w_per_m_k": [0.6, 0.641, 0.703], "by_temperature_w_per_m_k": {"100 K": 0.359, "150 K": 0.472, "200 K": 0.549, "250 K": 0.606, "300 K": 0.648, "400 K": 0.707, "500 K": 0.744, "600 K": 0.768}}, "dielectric_response": {"method": "Perturbation theory in r²SCAN+rVV10 by our DFT code, on a shifted 2×2×2 mesh, with the ions' part from the harmonic modes at Γ. One soft mode can dominate that part in a cell.", "known_error": "These weren't themselves checked against measurements. In 356 oxide cells both constants were a median 2% above those of a method in VASP, whose static constant erred by about 25% against measured oxides. That one was 1.6 to 1.8 times too high for five of nine films with much La or Zr, and only 0.4 to 0.6 of the four highest measured constants, those of Nb₂O₅, SrTa₂O₆, LaLuO₃ and a bismuth borate.", "electronic_dielectric_constant": 3.04, "static_dielectric_constant": 11.0, "mean_born_charges_e": {"B": 2.14, "La": 4.02, "O": -1.95, "Si": 3.36, "Ti": 4.15}}, "run_times": ["r²SCAN+rVV10 relaxation, perturbation theory with a field and Allen–Feldman sums in our DFT code (99 atoms): 410 s on 16 vCPUs (AMD EPYC)."]}